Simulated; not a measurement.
{"formula": "CuInS2", "space_group": "I-42d", "property": "band gap", "method": {"name": "HSE06, without phonons or spin–orbit coupling, but for the values that name the coupling", "program": "dft", "known_error": "In our tests on 80 compounds of Cu or Ag, HSE06 missed the measured gap by 0.35 eV on average, and was usually too narrow."}, "structure": {"cell": {"a": 5.521, "c": 11.132}, "sites": [["Cu", "4a", 0, 0, 0], ["In", "4b", 0, 0, 0.5], ["S", "8d", 0.2217, 0.25, 0.125]], "relaxed_in": "r²SCAN", "starting_structure": "a measured one from the Crystallography Open Database"}, "values": {"band_gap_eV": 1.2, "gap_type": "direct", "valence_top_at": "Γ", "conduction_bottom_at": "Γ", "least_direct_gap_eV": 1.2, "band_gap_with_spin_orbit_eV": 1.17}, "measured": ["The measured band gap is 1.55 eV, at 4.2 K, from free excitons' photoluminescence, on a single crystal, taken here to be of the form with space group I-42d (Mudryi et al., Journal of Luminescence, 2017).", "A measured gap includes the effects of vibrations and of spin–orbit coupling, which usually narrow it, and an optical one is lower again by the exciton's binding. Where the gap is indirect, a value that isn't said to be direct or indirect may be the lowest direct gap.", "Measured: band gap 1.5 eV (tetragonal, direct).", "Measured: band gap 1.43 eV (chalcopyrite).", "Measured: band gap 1.54 eV (direct).", "Measured: band gap 1.53 eV (chalcopyrite, single crystal, 300 K, spectroscopic ellipsometry).", "Measured: band gap 1.5 eV (chalcopyrite, 298 K)."], "ground_state": {"method": "r²SCAN", "program": "dft", "energy_above_hull_meV_per_atom": 0, "band_gap_eV": 0.36, "magnetic_order": "none"}, "notes_on_the_results": {"notes": ["The gap with spin–orbit coupling is HSE06's, less the 0.03 eV that the coupling takes from the gap in r²SCAN on this structure."]}, "run_times": {"this_property": ["HSE06 single point (8 atoms, 5×5×5 k-mesh): 29 s on 16 vCPUs (AMD EPYC).", "r²SCAN+SOC single point with band energies (8 atoms, 5×5×5 k-mesh, with a search for the band edges): 52 s on 16 vCPUs (Intel Xeon).", "Together these used 22 vCPU-minutes.", "Of these, the runs added for a study of the band edges with spin–orbit coupling used 14 vCPU-minutes."]}}